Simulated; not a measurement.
{"formula": "Bi2Se2S", "space_group": "R-3m", "property": "relaxed structure and formation energy", "method": {"name": "r²SCAN+rVV10", "program": "dft", "known_error": "On layered crystals in our tests, it missed measured formation enthalpies by 0.08 eV per atom and volumes by 1.9% on average. Its competing phases and elements may have used any of our builds. Put on one zero, their energies agreed within 0.13 meV per atom in nine of ten, but about one magnetic run in fifty ended in another state."}, "notes": ["A learned potential took the relaxation's first steps, and DFT finished it. No distortion of lower symmetry was looked for, except any that an order of spins or orbitals brings, so the crystal may be unstable against one.", "The hull is built from a list of measured and predicted phases of these elements, in the same method. Most of those were relaxed by a learned potential and then loosely by DFT, which in a few left the potential's cell as it was.", "Without spin–orbit coupling, which lowers free atoms of Tl, Pb, Bi and Po, the cohesive energy is too high.", "The formation energy is relative to rhombohedral Bi, trigonal Se and orthorhombic S₈.", "Without spin–orbit coupling, the gap in r²SCAN+rVV10 of a compound of Pb, Bi or Po can be far wider than the real one, as it is in PbTe and Bi₂Te₃.", "With spin–orbit coupling a gap in r²SCAN+rVV10 is usually too narrow, so it needn't be nearer the real one than the gap without."], "caution": "Some of these results are doubtful; see the notes after them.", "values": {"formation_energy_eV_per_atom": -0.445, "energy_above_hull_meV_per_atom": 0, "cohesive_energy_eV_per_atom": 3.16, "band_gap_eV": 0.59, "gap_is_direct": true, "least_direct_gap_eV": 0.59, "density_g_per_cm3": 7.2, "volume_Å3_per_atom": 28.06, "magnetic_order": "none", "formation_energy_with_spin_orbit_eV_per_atom": -0.337, "band_gap_with_spin_orbit_eV": 0.0, "states_at_fermi_level_with_spin_orbit_per_eV_per_atom": null, "dimensions_of_bonding": 2, "is_polar": false, "nearest_neighbours_Å": {"Bi–Se": 2.84, "Bi–S": 2.99}, "neighbours": {"Bi": "3 Se at 2.84 Å and 3 S at 2.99 Å", "Se": "3 Bi at 2.84 Å", "S": "6 Bi at 2.99 Å"}, "lowest_mixture_of_other_formulas": [{"formula": "Bi2Se3", "space_group": "R-3m", "share_of_atoms": 0.667, "formation_energy_eV_per_atom": -0.439, "structure_is_from": "the Materials Project"}, {"formula": "Bi2S3", "space_group": "Pnma", "share_of_atoms": 0.333, "formation_energy_eV_per_atom": -0.454, "structure_is_from": "the Materials Project"}], "energy_above_that_mixture_meV_per_atom": -1}, "structure": {"cell": {"a": 4.096, "c": 28.965}, "sites": [["Bi", "6c", 0, 0, 0.3962], ["Se", "6c", 0, 0, 0.216], ["S", "3a", 0, 0, 0]], "relaxed_in": "r²SCAN+rVV10", "before_relaxation": {"source": "a calculated one from the Alexandria database", "space_group": "R-3m", "cell": {"a": 4.137, "c": 30.586}, "sites": [["Bi", "6c", 0, 0, 0.3932], ["Se", "6c", 0, 0, 0.2214], ["S", "3a", 0, 0, 0]]}}, "notes_on_the_results": {"notes": ["The values with spin–orbit coupling rest on a further run, with no atom moved. All the others leave it out. In our tests on four compounds of Pb, formation energies lay 0.12 eV per atom below measured enthalpies on average without the coupling, and 0.03 below with it. Its states at the Fermi level have no value with spin–orbit coupling, since the mesh of k-points doesn't resolve so few.", "With a gap as narrow as this crystal's, r²SCAN+rVV10 can put the wrong valley lowest, as it does in Ge.", "Through its 3 Se and 3 S, Bi shares edges with 9 Bi, and corners with 3 Bi (Bi–S–Bi 180°).", "The strongest bonds, judged by their lengths, form layers, and the shortest contact between those is Se–Se at 3.71 Å.", "Learned potentials relaxed some other structures of this formula and put them higher, and DFT didn't calculate them, so one may still be lower.", "No moments survive from a start with parallel spins.", "The band gap is direct, at Γ.", "With spin–orbit coupling any gap is at most 0.02 eV."]}, "run_times": {"relaxation_and_ground_state": ["The learned potential PET-MAD, first guess at the structure, which DFT may not use (5 atoms): 17 s on 4 vCPUs (AMD EPYC).", "r²SCAN+rVV10 single point, 2 runs (5 atoms, 100 k-points): 4 s and 7 s (spin-polarised) on 4 vCPUs (AMD EPYC).", "r²SCAN+rVV10 relaxation (5 atoms, 144 k-points, 6 steps): 7 s on 4 vCPUs (AMD EPYC).", "r²SCAN+rVV10 relaxation (5 atoms, 338 k-points, 6 steps): 8 s on 16 vCPUs (AMD EPYC).", "r²SCAN+rVV10 single point with band energies, 2 runs (5 atoms, 200 k-points): 5 s (bands at 7 k-points) and 8 s (bands at 104 k-points) on 4 vCPUs (AMD EPYC).", "r²SCAN+rVV10+SOC single point with band energies (5 atoms, 100 k-points, bands at 9 k-points): 8 s on 4 vCPUs (AMD EPYC).", "r²SCAN+rVV10+SOC single point with density of states (5 atoms, 144 k-points, 1,152-point k-mesh for the density of states): 30 s on 16 vCPUs (AMD EPYC).", "Together these used 14 vCPU-minutes."]}}